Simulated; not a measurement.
{"formula": "Mo2FeB2", "space_group": "P4/mbm", "property": "magnetocrystalline anisotropy and orbital moments", "method": {"name": "r²SCAN with spin–orbit coupling, in the projected form, by second variation, summed by tetrahedra, without the spins' canting", "program": "dft", "known_error": "On 20 ferromagnetic metals in our tests, given their measured structures and orders, it had the measured easy direction for 16 and the anisotropy constant within a factor of two for 10, but another order can reverse its sign. r²SCAN has no unique form for spins that can tilt. On 60 random magnets with small cells, in the DFT code but with smearing, older PAW data and coarser k-meshes, the spin–orbit part in its multicollinear form, which we trust less, differed from the projected form's by a median of 21%, and had the other sign for 6."}, "notes": ["In the calculated order, spins are opposed in all of the Fe–Fe pairs at 3.13 Å and in none at 4.10 Å. The real crystal's pattern can be another.", "The anisotropy is for 0 K, and includes the dipolar energy. We haven't tested the orbital moments against measurements.", "The remaining notes are on the crystal's structure and ground state.", "r²SCAN can give a metal moments that are too large, or that the real one lacks, and can choose the wrong order."], "caution": "The crystal's structure or ground state is in some doubt; see the notes after the results.", "structure": {"cell": {"a": 5.797, "c": 3.13}, "sites": [["Mo", "4g", 0.1775, 0.6775, 0], ["Fe", "2b", 0, 0, 0.5], ["B", "4h", 0.3889, 0.8889, 0.5]], "relaxed_in": "r²SCAN", "starting_structure": "a calculated one from the Materials Project"}, "values": {"anisotropy_constant_MJ_per_m3": 0.59, "anisotropy_energy_meV_per_magnetic_atom": 0.19, "easy_axis": "c", "direction_is_clear_of_the_k_point_error": true, "orbital_moments_μB": {"spins along c": {"Fe": 0.06}, "spins along a": {"Fe": 0.058}}}, "ground_state": {"method": "r²SCAN", "program": "dft", "energy_above_hull_meV_per_atom": 0, "magnetic_order": "antiferromagnetic"}, "notes_on_the_results": {"notes": ["Spin–orbit coupling is added to the collinear state by second variation. In r²SCAN the spin moments within atomic spheres are Fe ±2.55 μB.", "The easy axis is c. Spins at right angles to it, along a, cost 0.195 meV per magnetic atom more, so K = 0.59 MJ/m³, to within about 0.04 from the k-points and how they are summed.", "In meV per magnetic atom, the energy along a less that along c is made of +0.213 from spin–orbit coupling in second variation with smearing, +0.025 from removing the smearing and −0.043 from the dipolar fields between the atoms (without a sample's shape). Half the change in each element's spin–orbit energy is Mo +0.145, Fe +0.063, B +0.000. That splits what two elements cause together equally between them, and would add up to the first part if second order were exact.", "Orbital moments are means over a site's atoms, projected on orthogonalised (Löwdin) atomic orbitals, in second variation, and positive where parallel to the atom's spin.", "The dipolar part is summed over the spin density of the run without spin–orbit coupling. It leaves out each atom's field on itself, taking an atom to be all the points that lie nearest to it. With touching spheres as the atoms, it would be −0.041 meV per magnetic atom, in place of −0.043.", "In its projected form, r²SCAN sees the spin density only along the direction that is being tested, so a tilt of the spins away from that direction has no exchange field. Symmetry lets the spins cant when they lie along some of these directions. The projected form leaves out the energy of that canting, which can exceed the whole anisotropy, and reverse its sign.", "The finest k-mesh has 1,728 points. The directions' energies are summed on it by tetrahedra, which have no smearing but converge more slowly with the k-mesh. The density, the spin and orbital moments and the elements' shares have a Gaussian smearing of 0.1 eV. The PAW data and the cutoff, of 561 eV, are the defaults of the DFT code.", "The remaining notes are on the crystal's structure and ground state.", "Learned potentials relaxed some other structures of this formula and put them higher, and DFT didn't calculate them, so one may still be lower."]}, "run_times": {"this_property": ["r²SCAN single point (20 atoms, 216 k-points, spin-polarised): 61 s on 4 vCPUs (Intel Xeon).", "NumPy and SciPy, dipolar sum over the spin density: 14 s on 4 vCPUs (Intel Xeon).", "r²SCAN single point with force-theorem magnetic anisotropy, continued from the converged state (20 atoms, 216 k-points, 1,728-point k-mesh for the non-self-consistent bands, spin-polarised): 6.5 min on 4 vCPUs (Intel Xeon).", "Together these used 31 vCPU-minutes."]}}